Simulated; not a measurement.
{"formula": "YMnAlO5", "space_group": "Pbam", "property": "lattice thermal conductivity", "of": {"temperature_K": 600}, "method": {"name": "the phonons' Boltzmann equation with three-phonon, four-phonon and isotope scattering but none by spins, and wave-like tunnelling between branches, on forces from r²SCAN+U", "program": "The DFT code, phono3py 4.13 and FourPhonon 1.3, with our own scripts for the force constants", "known_error": "In our test of r²SCAN near 300 K on 44 crystals that are bonded in three dimensions, it lay typically 13% above single crystals' measured values and 50% above polycrystals', and one in ten was off by a factor of 2. None of those was a metal or a magnet, or held hydrogen."}, "notes": ["The crystal is taken as perfectly ordered, and any mixing of its elements on one kind of site, as in a solid solution, would usually lower the conductivity, and greatly if their masses differ widely.", "The conductivity is a mean over directions, for the perfect lattice as it is at 0 K, whether or not that survives to this temperature.", "The force constants were fitted to the forces in 22 randomly displaced supercells, with Born charges found by perturbation theory with PBEsol+U, on the crystal as relaxed in that, with a U of 3.9 eV on Mn.", "The strongest bonds set the cubic forces' share, which says little of a loosely held atom.", "The carriers' medians are weighted by the heat that each mode carries, and that of the free path needn't be the product of the other two. These medians follow whichever modes still carry the heat, so more scattering can raise them.", "Branches are counted from the lowest at each wavevector.", "The phonons' mesh has 175 wavevectors, and a listed mode's share of the heat is that of all its equivalent wavevectors together. The modes nearest Γ also stand for the longer waves that the mesh misses, so their shares, and those of the lowest frequencies, depend on the mesh.", "Tunnelling between branches is in the conductivity, and is left out of the shares of the heat and of the medians.", "An element's sites are numbered in the order in which the structure lists them.", "The heat capacity and the diffusivity too are the vibrations' alone.", "Wavevectors q are in the reciprocal axes of the conventional cell.", "The remaining notes are on the crystal's structure and ground state.", "In our tests on oxides, the gap in r²SCAN with a U missed measured ones by 0.5 eV on average, and was about as often too wide as too narrow.", "r²SCAN+U can choose the wrong magnetic order, or give one to a crystal that really has none."], "values": {"conductivity_W_per_m_K": 7.1, "conductivity_by_axis_W_per_m_K": {"a": 5.6, "b": 7.9, "c": 7.8}, "isotopically_pure_conductivity_W_per_m_K": 7.1, "conductivity_in_100_nm_grains_W_per_m_K": 5.2, "conductivity_by_axis_within_one_100_nm_grain_W_per_m_K": {"a": 3.9, "b": 6.0, "c": 5.7}, "frequency_below_which_heat_is_carried_in_100_nm_grains_cm-1": {"50%": 102, "90%": 352}, "percent_of_heat_by_the_lowest_three_branches_in_100_nm_grains": 61, "lattice_thermal_diffusivity_mm2_per_s": 2.0, "isochoric_heat_capacity_MJ_per_m3_K": 3.56, "heat_carriers": {"median_free_path_nm": 30, "median_speed_km_per_s": 4.3, "median_lifetime_ps": 5.9, "percent_of_heat_capacity_that_carries_half_the_heat": 0.51}, "frequency_below_which_heat_is_carried_cm-1": {"50%": 89, "90%": 276}, "percent_of_heat_by_frequency_cm-1": {"0 to 50": 11, "50 to 100": 48, "100 to 150": 19, "150 to 200": 6, "200 to 250": 4, "250 to 300": 3, "300 to 350": 2, "350 to 400": 1, "400 to 450": 1, "over 450": 4}, "percent_of_heat_by_branch": {"1": 23, "2": 25, "3": 24, "4": 2, "5": 3, "6": 0, "7 to 96": 23}, "modes_that_carry_the_most_heat": [{"branch": 3, "at": "q = (0, 0, 1/7)", "equivalent_wavevectors": 2, "frequency_cm-1": 75, "speed_km_per_s": 8.6, "lifetime_ps": 15, "percent_of_heat": 4.6}, {"branch": 1, "at": "q = (1/5, 0, 1/7)", "equivalent_wavevectors": 4, "frequency_cm-1": 55, "speed_km_per_s": 4.2, "lifetime_ps": 29, "percent_of_heat": 3.7}, {"branch": 3, "at": "q = (0, 1/5, 0)", "equivalent_wavevectors": 2, "frequency_cm-1": 72, "speed_km_per_s": 8.7, "lifetime_ps": 13, "percent_of_heat": 3.6}, {"branch": 3, "at": "q = (1/5, 1/5, 0)", "equivalent_wavevectors": 4, "frequency_cm-1": 97, "speed_km_per_s": 7.5, "lifetime_ps": 7.6, "percent_of_heat": 3.1}, {"branch": 3, "at": "q = (1/5, 0, 0)", "equivalent_wavevectors": 2, "frequency_cm-1": 68, "speed_km_per_s": 7.0, "lifetime_ps": 14, "percent_of_heat": 3.1}, {"branch": 2, "at": "q = (0, 1/5, 1/7)", "equivalent_wavevectors": 4, "frequency_cm-1": 62, "speed_km_per_s": 5.2, "lifetime_ps": 16, "percent_of_heat": 3.0}, {"branch": 2, "at": "q = (0, 1/5, 0)", "equivalent_wavevectors": 2, "frequency_cm-1": 37, "speed_km_per_s": 4.5, "lifetime_ps": 38, "percent_of_heat": 2.8}, {"branch": 2, "at": "q = (1/5, 1/5, 1/7)", "equivalent_wavevectors": 8, "frequency_cm-1": 75, "speed_km_per_s": 4.8, "lifetime_ps": 9.1, "percent_of_heat": 2.7}], "heat_capacity_weighted_anharmonic_linewidth_percent_of_frequency": 2.2, "cubic_forces_at_classical_thermal_displacements_percent_of_harmonic": 18, "four_phonon_percent_of_heat_carrying_phonons_scattering": 5, "tunnelling_percent_of_conductivity": 13}, "structure": {"cell": {"a": 7.208, "b": 8.365, "c": 5.587}, "sites": [["Y", "4g", 0.1339, 0.331, 0], ["Mn", "4e", 0, 0, 0.2551], ["Al", "4h", 0.1067, 0.6419, 0.5], ["O", "4f", 0, 0.5, 0.2797], ["O", "4g", 0.1614, 0.0557, 0], ["O", "4h", 0.1587, 0.0704, 0.5], ["O", "8i", 0.1041, 0.791, 0.2521]], "relaxed_in": "r²SCAN+U (U = 1.7 eV on Mn)", "starting_structure": "a guess, made by putting other elements into another crystal's structure, and relaxing or resizing it with learned potentials"}, "ground_state": {"method": "r²SCAN+U", "program": "dft", "energy_above_hull_meV_per_atom": 0, "magnetic_order": "antiferromagnetic"}, "notes_on_the_results": {"notes": ["The forces are those of the antiferromagnetic state that was calculated, at 0 K. Its spins then have less symmetry than the crystal, so the fit averages the force constants over their domains, and misses the harmonic forces by 0.2%. Heat that the spins carry is left out, and so is their scattering of phonons. That scattering would lower the lattice's part, above all where the spins are disordered. In our test at 300 K, MnF₂, MnO and MnTe, and NiO and Fe₂O₃ with a U, came out at 0.7 to 1.4 times their measured conductivities, but Cr₂O₃ at 3.4 times.", "The conductivity would be 5% higher without four-phonon scattering, and unchanged in the relaxation-time approximation.", "Our own correction for the longest sound waves, which phono3py's mesh samples poorly, gives 16% of the conductivity.", "The grains' walls are taken to scatter every phonon. The conductivity in grains includes 0.90 W/(m K) of tunnelling, which was calculated again with the walls' scattering added to the modes' widths. The values by axis within one grain include tunnelling.", "Tunnelling isn't calculated again for the mean values without four-phonon scattering and with one isotope of each element, but is held at 0.90 W/(m K).", "By the fitted force constants, the lowest optical mode at Γ is 124 cm⁻¹, moving the atoms mostly along a, with 38% of its kinetic energy on Y, 34% on O (12% on O3 and 12% on O1) and 24% on Mn; and the lowest mode of the waves that double the cell, at q = (0, 1/2, 0), is 84 cm⁻¹, moving the atoms mostly along c, with 39% of its kinetic energy on Y, 29% on O (11% on O4) and 22% on Mn. A mode can be low because its atoms are heavy, so these shares needn't show which atom is held most loosely.", "A separate calculation of its harmonic spectrum, by frozen waves, found no imaginary mode at its own wavevectors."]}, "run_times": {"this_property": ["Drawing of randomly displaced supercells: 5 s on 4 vCPUs (AMD EPYC).", "r²SCAN+U single point, 26 runs (spin-polarised): from 25 s (256 atoms, 1 k-point) to 3.1 min (320 atoms, 2 k-points) on 16 vCPUs, summing to 33 min.", "PBEsol+U single point, 2 runs (64 atoms, spin-polarised): 14 s (16 k-points) and 55 s (72 k-points) on 16 vCPUs.", "PBEsol+U relaxation (64 atoms, 16 k-points, spin-polarised, 6 steps): 58 s on 16 vCPUs (Intel Xeon).", "PBEsol+U single point with band energies, 2 runs (64 atoms, 72 k-points, spin-polarised): 62 s (bands at 20 k-points) and 1.7 min (bands at 33 k-points) on 16 vCPUs (AMD EPYC).", "PBEsol+U DFPT permittivity and Born charges with their ground state (64 atoms, 24 k-points, further k-points of its own for the field's response, spin-polarised): 7.3 min on 16 vCPUs (Intel Xeon).", "phono3py and FourPhonon, phonon Boltzmann transport with three-phonon scattering and randomly sampled four-phonon processes, after a fit of force constants to given forces (32 atoms, 175 three-phonon q-points): 9.2 min on 16 vCPUs (Intel Xeon).", "Together these used 14 vCPU-hours."]}}